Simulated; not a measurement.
{"formula": "ScTe2", "space_group": "C2/m", "property": "optical response and colour of a metal", "method": {"name": "r²SCAN+rVV10", "program": "dft", "known_error": "In our tests on 21 metals, its reflectance near 633 nm missed the measured one by 4 percentage points in the median, but by 19 to 28 in copper, TiN and AuAl₂, and in an earlier test by 38 in VN."}, "notes": ["The spectrum is that of independent particles, without local fields or spin–orbit coupling. The free electrons' damping isn't calculated, but taken as 0.1 eV. The transitions between bands are smeared by 0.1 eV, and their lifetimes, which would smooth peaks and dips, are left out.", "A reflectance is a flat surface's at normal incidence, and the colour is that of its mirror reflection in daylight. They and ε are means over polarisations. The film is free-standing and has that mean ε, and the sunlight is AM1.5G. The sphere is far smaller than the wavelength, and a value for a range is a mean over photon energy."], "caution": "Some of these results are doubtful; see the notes after them.", "structure": {"cell": {"a": 10.729, "b": 3.954, "c": 8.73, "beta": 120.95}, "sites": [["Sc", "4i", 0.1619, 0, 0.1921], ["Te", "4i", 0.1426, 0, 0.5339], ["Te", "4i", 0.4116, 0, 0.1095]], "relaxed_in": "r²SCAN+rVV10", "starting_structure": "a calculated one from the Alexandria database"}, "values": {"unscreened_plasma_energy_of_free_electrons_eV": null, "polarisation_of_plasmon_and_onset": "none, as they are those of the mean ε", "lowest_plasmon_eV": null, "interband_onset_eV": null, "reflectance_percent": {"450 nm": 47, "550 nm": 44, "633 nm": 44, "650 nm": 44}, "permittivity_at_633_nm": {"ε1": 16, "ε2": 15}, "interband_ε2": {"0.5 eV": 11, "0.75 eV": 9.3, "1 eV": 6.6, "1.25 eV": 8.0, "1.5 eV": 9.3, "2 eV": 15, "3 eV": 19, "5 eV": 7.8}, "colour_CIELAB": {"L*": 73, "a*": 0, "b*": -2, "C*": 2}, "sunlight_absorbed_by_an_opaque_piece_percent": 57, "daylight_through_a_10_nm_film_percent": 25, "width_of_hyperbolic_range_eV": 0.0, "absorption_of_a_small_sphere_in_water_um2_per_um3": {"400 to 700 nm": 8.7, "700 to 1350 nm": 2.4}, "mean_interband_ε2_from_800_to_2500_nm": 8.4}, "ground_state": {"method": "r²SCAN+rVV10", "program": "dft", "energy_above_hull_meV_per_atom": 80, "magnetic_order": "none"}, "notes_on_the_results": {"notes": ["In this method it is a semimetal, whose few free carriers depend on how the Fermi level is smeared. Their plasma energy comes out about 1.3 eV (1.6 at 9° from a, 1.5 along b and 0.8 nearly perpendicular to the ab plane), which is too rough to count as a value, and the plasmon gets none either.", "Up to 8 eV, the mean ε₂ of the transitions between bands has a local peak of 19 at 2.8 eV. It is already over 1 at 0.3 eV, the lowest energy that is looked at, so no onset is given.", "At 633 nm, by axis, ε is 13 + 11i along c, 15 + 13i along b and 19 + 21i perpendicular to the bc plane. Depending on the polarisation, the reflectance runs from 39 to 51%, a contrast of 12 points.", "The absorption of a small sphere of it in water has no strong, clear peak between 0.5 and 5 eV, but rises to 65 μm² per μm³ by 5 eV. The sphere's plasmon needs ε₁ near −3.5 and a small ε₂.", "From 5.44 eV to 7.75 eV, ε₁ is negative for one polarisation and positive for another, and that is the widest of several such stretches. But to count as hyperbolic it has to be larger in size than ε₂ in both, and no such range is 0.05 eV wide. Within that stretch it comes nearest at 6.75 eV, where ε is −1.6 + 4.3i along a and 1.7 + 4.7i along b.", "The remaining notes are on the crystal's structure and ground state.", "Another structure of this formula, one from Alexandria in space group Immm, lies 24 meV per atom below the crystal."]}, "run_times": {"this_property": ["r²SCAN+rVV10 single point with independent-particle optics (6 atoms, 384 k-points, 55 empty bands, k·p interpolation between the k-points): 38 min on 4 vCPUs (AMD EPYC)."]}}